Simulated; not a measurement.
{"formula": "Ag2CoF6", "space_group": "P2_1/c", "property": "altermagnetism and spin splitting", "method": {"name": "r²SCAN+U (U = 2.3 eV on Co)", "program": "dft", "known_error": "Its classing of a given order agreed with a second analysis for all 137 antiferromagnets in our tests, so it is as sure as the calculated order and structure."}, "notes": ["The remaining notes are on the crystal's structure and ground state.", "A non-collinear magnetic order, of which none was calculated, may be lower.", "r²SCAN+U can choose the wrong magnetic order, or give one to a crystal that really has none."], "caution": "The crystal's structure or ground state is in some doubt; see the notes after the results.", "structure": {"cell": {"a": 5.527, "b": 8.492, "c": 6.516, "beta": 123.5}, "sites": [["Ag", "4e", 0.296, 0.1196, 0.7133], ["Co", "2a", 0, 0, 0], ["F", "4e", 0.0866, 0.018, 0.3393], ["F", "4e", 0.2169, 0.6797, 0.5868], ["F", "4e", 0.3404, 0.1244, 0.0758]], "relaxed_in": "r²SCAN+U (U = 2.3 eV on Co)", "starting_structure": "a calculated one from the Alexandria database"}, "values": {"is_altermagnet": false, "largest_spin_moment_within_a_sphere_μB": 3.06, "best_other_order_less_best_altermagnet_meV_per_magnetic_atom": -7.2}, "ground_state": {"method": "r²SCAN+U", "program": "dft", "energy_above_hull_meV_per_atom": 64, "magnetic_order": "antiferromagnetic"}, "notes_on_the_results": {"notes": ["In the calculated order, spins are parallel out to 5.35 Å, and opposed in all of the Co–Co pairs at 5.53 Å and in all at 5.77 Å. The real crystal's pattern can be another.", "It isn't an altermagnet, since a translation takes one spin's atoms to the other's, which makes the two spins' bands the same at every k-point. Of the orders that were searched, the best altermagnet lies 7.2 meV per Co higher.", "The remaining notes are on the crystal's structure and ground state.", "Another structure of this formula, one built by analogy with a form of Ag₂RhF₆, in space group P4_2/mnm, lies 40 meV per atom below the crystal.", "The crystal has moments on Ag, which has no U, and in our tests on such compounds the gap in r²SCAN+U was typically a third of HSE06's."]}}